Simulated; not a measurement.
{"formula": "SrCa3Ru4O12", "space_group": "Pm", "property": "magnetic moments under pressure", "method": {"name": "r²SCAN, from cells of slightly less and more volume with the shape and atoms relaxed, at 0 K", "program": "dft", "known_error": "In our tests of r²SCAN on three strongly magnetic metals, the net moment's fall with pressure was within 12% of the measured one in two of them, but three times too small in YFe₂, and in 29 crystals whose d ln m/d ln V was 1 or more, another meta-GGA found no magnetic order in half, and typically differed by a factor of two in the rest."}, "notes": ["The remaining notes are on the crystal's structure and ground state.", "Without a U, r²SCAN can turn an insulating oxide or halide with moments into a metal.", "r²SCAN can give a metal moments that are too large, or that the real one lacks, and can choose the wrong order."], "caution": "The crystal's structure or ground state is in some doubt; see the notes after the results.", "structure": {"cell": {"a": 5.409, "b": 7.715, "c": 5.54, "beta": 89.96}, "sites": [["Sr", "1a", -0.0012, 0, -0.0011], ["Ca", "1a", 0.4767, 0, 0.508], ["Ca", "1b", 0.5036, 0.5, 0.4032], ["Ca", "1b", 0.9784, 0.5, 0.8992], ["Ru", "2c", 0.49, 0.2527, 0.956], ["Ru", "2c", 0.9916, 0.2522, 0.4551], ["O", "1a", 0.5565, 0, 0.9287], ["O", "1a", 0.9018, 0, 0.4492], ["O", "1b", 0.0808, 0.5, 0.4749], ["O", "1b", 0.4006, 0.5, 0.984], ["O", "2c", 0.1984, 0.2156, 0.7448], ["O", "2c", 0.2936, 0.2074, 0.2553], ["O", "2c", 0.6952, 0.299, 0.6622], ["O", "2c", 0.7894, 0.2973, 0.1602]], "relaxed_in": "r²SCAN", "starting_structure": "a calculated one from the Materials Project"}, "values": {"log_moment_slope_with_log_volume": 0.05, "hydrostatic_bulk_modulus_GPa": 193}, "ground_state": {"method": "r²SCAN", "program": "dft", "energy_above_hull_meV_per_atom": 8, "magnetic_order": "ferromagnetic"}, "notes_on_the_results": {"notes": ["With 2% less and more volume (steps of 0.02 in ln V), and the shape and atoms relaxed, in the same magnetic order, the pressure changes by +4.02 and −3.69 GPa, which is a bulk modulus of 193 GPa. Each 1% of volume changes a by 0.36%, b by 0.33% and c by 0.31%, and the angles too.", "The integral of the spin density's size, which is 0.41 μB per atom, changes by −0.09% when squeezed and by +0.10% when stretched, so d ln m/d ln V is 0.05. The net moment doesn't change.", "The remaining notes are on the crystal's structure and ground state.", "The ground state leaves out spin–orbit coupling, which is strong on Ru, and can change or remove the moments, and with them the order and any gap."]}, "run_times": {"this_property": ["r²SCAN relaxation in a fixed cell, 7 runs (20 atoms, 392 k-points, spin-polarised): from 49 s (2 steps) to 4.6 min (4 steps) on 16 vCPUs, summing to 21 min."]}}